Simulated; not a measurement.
{"title": "PH₃(g) + H* → PH₂* + H₂(g), at a surface Si atom on H-covered Si(110)", "sort": "exchange with a surface group", "process": "epitaxy on Si from the vapour, or its doping, pretreatment or contamination", "equation": "PH₃(g) + H* → PH₂* + H₂(g)", "surface": "H-covered Si(110): unreconstructed. Each dangling bond bears H. The site is a surface Si atom. In the equation, * marks a group on the surface.", "molecules": ["phosphine"], "series": [{"series": "exchange with a surface group, as the reaction changes (crystal: Si; face: (110); cover of the other sites: H; at a surface Si atom)", "what_changes": "the reaction", "here": "PH₃(g) + H* → PH₂* + H₂(g)"}, {"series": "exchange with a surface group, as the face changes (reaction: PH₃(g) + H* → PH₂* + H₂(g); crystal: Si; cover of the other sites: H)", "what_changes": "the face", "here": "(110), at a surface Si atom"}, {"series": "exchange with a surface group, as the crystal changes (reaction: PH₃(g) + H* → PH₂* + H₂(g); face: (110); cover of the other sites: H)", "what_changes": "the crystal", "here": "Si, at a surface Si atom"}], "method": {"slab": "The slab has 5 atomic layers, and was built at the bulk's r²SCAN+rVV10 lattice constants. Its lowest layer is held, as is the underside's ending of H. The top's reconstruction and cover were chosen, and weren't tested against others. For this record DFT relaxed all but the 24 held atoms of the slab's 84 (Si₆₀H₂₄), in a periodic cell of 11.53 by 10.87 Å at 90° (1.25 nm²) that is 27.5 Å high.", "dft": "Plane-wave PAW DFT in our DFT code, with a cutoff of 510 eV (around which the plane waves fade out), a 2×2 mesh of k-points shifted from Γ by 0.5 and 0.5 of a step, Gaussian smearing of 0.02 eV and a dipole correction. Each gas is one molecule in a box, at the same cutoff. Structures were converged on r²SCAN+rVV10's own forces, to 0.03 eV/Å unless a doubt says otherwise, by our optimiser, in which a learned potential only chooses the next point. Each energy is then a single point with a search for lower electronic states, magnetic ones included. The values in HSE06-D3(BJ), rev-vdW-DF2, RPBE and ωB97M-V are such single points on r²SCAN+rVV10's structures, and not those methods' own minima or saddles. RPBE has no dispersion term, so can put a state that dispersion binds, as it does a large adsorbed molecule, far too high.", "search": "Paths were searched with the potential PET-MAD (PET-MAD-S 1.6, learned from r²SCAN without spin), with D3(BJ) added. From 1 choice of reacting atoms it relaxed 112 poses with the bonds half made, tried to climb from 20 of them to saddles, and drove the bonds from 10 other starts, and found 20 paths, repeats included. 4 of the lowest paths were then tried in DFT. The record gives one that runs downhill from the gas if there is one, and otherwise the lowest, preferring those without side reactions. Each saddle has a negative curvature in DFT, and was followed down on both sides. A lower path, or another reaction altogether, may exist. Any barrier between the gas and the path's start wasn't searched for in DFT.", "clusters": "A value “on a cluster” is the slab's in ωB97M-V, plus the named method's less ωB97M-V's on H13PSi4, which is cut from each structure around the reacting atoms, with H on its 7 cut bonds. A gas is its own cluster. Those runs are our DFT code's, all-electron and scalar-relativistic, with the functionals in x2c-TZVPPall with added diffuse functions, and with no counterpoise correction. CCSD(T) is on restricted Hartree–Fock orbitals, with a frozen core and frozen natural orbitals, in x2c-TZVPPall, and MP2 adds the step to x2c-QZVPPall with diffuse functions, without extrapolating. Whatever the cluster leaves out, such as most of a molecule's binding by dispersion, stays the hybrid's. As a test of the cut, the change from r²SCAN+rVV10 to ωB97M-V in the barrier differs by 0.01 eV between cluster and slab, or 0% of that value.", "zero_point_terms": "They are harmonic, from the vibrations of 11 atoms at and around the reacting bonds, with all the others held. Each is for r²SCAN+rVV10's own states, and needn't suit a method whose value is between others.", "warnings": "The optimiser's points go through the program's interface for dynamics, which can warn of a trajectory's energy whenever the search jumps to an unrelated structure. A real change of electronic state at a given structure shows against its single point, and is then listed as a doubt."}, "known_errors": ["This sort of step hasn't been checked against measurements. Where 17 of our saddles' energies from the gas were set against experiments, mostly for small molecules on silicon and metals, r²SCAN+rVV10 was off by 0.38 eV on average (70% of their mean size), and too low in 16. On the same structures the error was 0.30 eV (55%) in rev-vdW-DF2, 0.28 eV (51%) in RPBE.", "In 94 random steps of this kind, a second search with two to four times the tries found a path more than 0.1 eV lower, or one with no barrier, in 6, where barriers averaged 1.0 eV. Six slower ones hadn't ended, and neither search can find a mechanism that wasn't among its routes.", "On our structures, mostly of non-metals, VASP's single points repeated 133 of r²SCAN+rVV10's barriers to 0.008 eV on average (1% of their mean size), and 159 reaction energies to 0.012 eV (1%). A finer k-mesh moved such values by under 0.01 eV on average (under 1%), and by 0.17 eV at most.", "Energies are electronic ones, extrapolated to no smearing, with no zero-point, thermal or entropy terms and no spin–orbit coupling. They hold for this slab and coverage, and the slab's size wasn't varied for this case."], "reacting_bonds": {"site_and_mechanism": "the two bonds swap partners", "bonds_to_form": ["P85–Si5", "H86–H83"], "bonds_to_break": ["P85–H86", "Si5–H83"]}, "outcome": "One saddle was found on the path.", "values": [{"quantity": "barrier", "definition": "The energy of the saddle less that of the path's start.", "eV": {"r²SCAN+rVV10": 2.19, "CCSD(T) on a cluster": 2.58, "HSE06-D3(BJ)": 2.19, "rev-vdW-DF2": 2.1, "RPBE": 2.33, "ωB97M-V": 2.6}, "agreement": "The slab's 4 methods with dispersion span 0.50 eV, or 23% of r²SCAN+rVV10's value.", "zero_point_term_to_add_eV": {"r²SCAN+rVV10": -0.08}}, {"quantity": "saddle's energy from the gas", "definition": "The energy of the saddle less that of the reactants apart. It's negative where the saddle lies below the gas's level.", "eV": {"r²SCAN+rVV10": 2.05, "CCSD(T) on a cluster": 2.41, "HSE06-D3(BJ)": 1.99, "rev-vdW-DF2": 1.95, "RPBE": 2.41, "ωB97M-V": 2.43}, "agreement": "The slab's 4 methods with dispersion agree on the sign, and span 0.48 eV, or 23% of r²SCAN+rVV10's value. RPBE, without dispersion, has the same sign as r²SCAN+rVV10.", "zero_point_term_to_add_eV": {"r²SCAN+rVV10": -0.05}}, {"quantity": "reverse barrier", "definition": "The energy of the saddle less that of the path's end.", "eV": {"r²SCAN+rVV10": 2.24, "CCSD(T) on a cluster": 2.59, "HSE06-D3(BJ)": 2.3, "rev-vdW-DF2": 2.19, "RPBE": 2.25, "ωB97M-V": 2.57}, "agreement": "The slab's 4 methods with dispersion span 0.38 eV, or 17% of r²SCAN+rVV10's value.", "zero_point_term_to_add_eV": {"r²SCAN+rVV10": 0.03}}, {"quantity": "largest rise", "definition": "Each method's own largest rise from one state to a later one, between the reactants and the products, among the states that it calculated. In r²SCAN+rVV10 it's from the path's start to the saddle.", "eV": {"r²SCAN+rVV10": 2.19, "CCSD(T) on a cluster": 2.58, "HSE06-D3(BJ)": 2.19, "rev-vdW-DF2": 2.1, "RPBE": 2.41, "ωB97M-V": 2.6}, "agreement": "The slab's 4 methods with dispersion span 0.50 eV, or 23% of r²SCAN+rVV10's value.", "zero_point_term_to_add_eV": {"r²SCAN+rVV10": -0.08}}, {"quantity": "adsorption energy", "definition": "The energy of the path's start less that of the reactants apart. It's negative where the gas binds, before it reacts. Only places near the reacting sites were searched.", "eV": {"r²SCAN+rVV10": -0.14, "CCSD(T) on a cluster": -0.17, "HSE06-D3(BJ)": -0.2, "rev-vdW-DF2": -0.15, "RPBE": 0.07, "ωB97M-V": -0.17}, "agreement": "The slab's 4 methods with dispersion agree on the sign, and span 0.06 eV, or 43% of r²SCAN+rVV10's value. RPBE, without dispersion, has the opposite sign to r²SCAN+rVV10.", "zero_point_term_to_add_eV": {"r²SCAN+rVV10": 0.03}}, {"quantity": "reaction energy", "definition": "The energy of the products apart less that of the reactants apart. It's negative where the step releases energy. The surface after was relaxed from this path's end, and may not be in its lowest form.", "eV": {"r²SCAN+rVV10": -0.17, "CCSD(T) on a cluster": -0.14, "HSE06-D3(BJ)": -0.26, "rev-vdW-DF2": -0.19, "RPBE": 0.15, "ωB97M-V": -0.11}, "agreement": "The slab's 4 methods with dispersion agree on the sign, and span 0.15 eV, or 88% of r²SCAN+rVV10's value. RPBE, without dispersion, has the opposite sign to r²SCAN+rVV10.", "zero_point_term_to_add_eV": {"r²SCAN+rVV10": -0.1}}, {"quantity": "reaction energy before anything leaves", "definition": "The energy of the path's end less that of the reactants apart.", "eV": {"r²SCAN+rVV10": -0.19, "CCSD(T) on a cluster": -0.18, "HSE06-D3(BJ)": -0.31, "rev-vdW-DF2": -0.23, "RPBE": 0.16, "ωB97M-V": -0.15}, "agreement": "The slab's 4 methods with dispersion agree on the sign, and span 0.16 eV, or 84% of r²SCAN+rVV10's value. RPBE, without dispersion, has the opposite sign to r²SCAN+rVV10.", "zero_point_term_to_add_eV": {"r²SCAN+rVV10": -0.07}}, {"quantity": "desorption energy of what leaves", "definition": "The energy of the products apart less that of the path's end. It includes the surface's relaxation afterwards, and no barrier to it was searched for.", "eV": {"r²SCAN+rVV10": 0.03, "CCSD(T) on a cluster": 0.04, "HSE06-D3(BJ)": 0.05, "rev-vdW-DF2": 0.04, "RPBE": -0.01, "ωB97M-V": 0.04}, "agreement": "The slab's 4 methods with dispersion agree on the sign, and span 0.02 eV.", "zero_point_term_to_add_eV": {"r²SCAN+rVV10": -0.02}}], "rate_constants": {"about": "log₁₀ of rates in s⁻¹ over one saddle at one site, by harmonic transition-state theory. Each takes its method's energies, and r²SCAN+rVV10's quantum vibrations of the atoms that the zero-point terms cover, with those under 50 cm⁻¹ raised to that. The spread is that of the methods with dispersion. It isn't the whole error, since tunnelling, other paths, anharmonic motion and the other atoms' entropy are left out. None is given where a barrier is too low for the theory, or from a molecule that the method binds by under 3kT. They haven't been checked against measurements, and aren't rates of growth or etching.", "tables": [{"of": "From the gas over the saddle. It's for a free site and an ideal gas at 1 Torr, and holds while adsorbed molecules mostly desorb again. None is given where they would mostly fill the site.", "rates": [{"celsius": 400, "log10_per_second": {"r²SCAN+rVV10": -12.3, "CCSD(T) on a cluster": -15.0, "HSE06-D3(BJ)": -11.9, "rev-vdW-DF2": -11.6, "RPBE": -15.0, "ωB97M-V": -15.1}, "spread_in_decades": 3.5}, {"celsius": 600, "log10_per_second": {"r²SCAN+rVV10": -8.7, "CCSD(T) on a cluster": -10.8, "HSE06-D3(BJ)": -8.4, "rev-vdW-DF2": -8.2, "RPBE": -10.8, "ωB97M-V": -10.9}, "spread_in_decades": 2.7}, {"celsius": 800, "log10_per_second": {"r²SCAN+rVV10": -6.4, "CCSD(T) on a cluster": -8.1, "HSE06-D3(BJ)": -6.2, "rev-vdW-DF2": -6.0, "RPBE": -8.1, "ωB97M-V": -8.2}, "spread_in_decades": 2.2}, {"celsius": 1000, "log10_per_second": {"r²SCAN+rVV10": -4.8, "CCSD(T) on a cluster": -6.2, "HSE06-D3(BJ)": -4.6, "rev-vdW-DF2": -4.4, "RPBE": -6.2, "ωB97M-V": -6.3}, "spread_in_decades": 1.9}]}]}, "states": {"about": "All of these are r²SCAN+rVV10's, unless a key names another method. An atom's number is its place in the cell, and a bonded neighbour is any atom within about 1.3 times the sum of the covalent radii, which at a saddle can be a mere contact. Energies count from the surface before the step, with any arriving gas far away. An imaginary wavenumber is from DFT's curvature along a direction that the optimiser's model gave, so its size is a lower limit. Stiff vibrations are the harmonic ones above 1300 cm⁻¹, of the atoms around the reacting bonds alone. Bader's charges are left out where their basins were doubtful, and on a slab with covalent bonds between like atoms, where their signs can mislead. Löwdin's are on another scale, and are too positive by the electrons that their orbitals miss, as their mean shows. A slab's gap and edges are those of the whole thin slab at its k-points, surface states and underside included, so they aren't the material's own. Those points omit Γ, so they can overstate even the slab's gap, and serve only to compare states. Where a molecule has no bound empty level, its LUMO is a state of its box. The dipole is the whole cell's, and is positive where its positive end is on top.", "in_order": [{"state": "the surface before the step", "is": "a minimum", "lengths_Å": {"Si5–H83": 1.5}, "stiff_vibrations_per_cm": [2146, 2147, 2152], "bonded_neighbours_Å": {"Si5": "H83 1.50, Si2 2.34, Si3 2.34, Si17 2.35", "H83": "Si5 1.50"}, "loewdin_charges_e": {"Si5": 0.14, "H83": -0.05, "mean of all atoms": 0.04}, "gap_eV": {"r²SCAN+rVV10": 2.07, "HSE06-D3(BJ)": 2.5}, "band_edges_from_the_vacuum_eV": {"r²SCAN+rVV10": {"highest_filled": -5.29, "lowest_empty": -3.23}, "HSE06-D3(BJ)": {"highest_filled": -5.52, "lowest_empty": -3.02}}, "dipole_e_Å": 0.0}, {"state": "the arriving gas", "is": "a molecule of PH₃", "lengths_Å": {"P85–H86": 1.42}, "stiff_vibrations_per_cm": [2395, 2403, 2405], "bonded_neighbours_Å": {"P85": "H86 1.42, H87 1.42, H88 1.42", "H86": "P85 1.42"}, "loewdin_charges_e": {"P85": 0.06, "H86": 0.04, "mean of all atoms": 0.05}, "homo_lumo_gap_eV": {"r²SCAN+rVV10": 6.77, "HSE06-D3(BJ)": 6.92}}, {"state": "the path's start", "is": "a minimum", "energy_eV": -0.14, "lengths_Å": {"P85–Si5": 3.81, "H86–H83": 2.76, "P85–H86": 1.42, "Si5–H83": 1.49}, "stiff_vibrations_per_cm": [2150, 2154, 2158, 2386, 2401, 2406], "bonded_neighbours_Å": {"Si5": "H83 1.49, Si3 2.34, Si2 2.35, Si17 2.35", "H83": "Si5 1.49", "P85": "H88 1.42, H86 1.42, H87 1.42", "H86": "P85 1.42"}, "loewdin_charges_e": {"Si5": 0.14, "H83": -0.06, "P85": 0.06, "H86": 0.04, "mean of all atoms": 0.04}, "gap_eV": {"r²SCAN+rVV10": 2.07, "HSE06-D3(BJ)": 2.5}, "dipole_e_Å": 0.07}, {"state": "the saddle", "is": "a saddle", "energy_eV": 2.05, "lengths_Å": {"P85–Si5": 2.49, "H86–H83": 1.07, "P85–H86": 1.61, "Si5–H83": 1.78}, "angles_deg": {"H86–P85–Si5": 71, "H83–Si5–P85": 58, "P85–H86–H83": 106, "Si5–H83–H86": 119}, "imaginary_wavenumber_per_cm": 1316, "stiff_vibrations_per_cm": [1341, 1670, 2130, 2146, 2156, 2422], "bonded_neighbours_Å": {"Si5": "H83 1.78, Si3 2.34, Si2 2.36, Si17 2.39, P85 2.49", "H83": "Si5 1.78", "P85": "H88 1.41, H87 1.45, H86 1.61, Si5 2.49", "H86": "P85 1.61"}, "loewdin_charges_e": {"Si5": 0.17, "H83": -0.09, "P85": 0.12, "H86": 0.1, "mean of all atoms": 0.04}, "gap_eV": {"r²SCAN+rVV10": 2.01, "HSE06-D3(BJ)": 2.44}, "dipole_e_Å": 0.14}, {"state": "the path's end", "is": "a minimum", "energy_eV": -0.19, "lengths_Å": {"P85–Si5": 2.28, "H86–H83": 0.74, "P85–H86": 4.71, "Si5–H83": 5.86}, "stiff_vibrations_per_cm": [2144, 2150, 2385, 2405, 4419], "bonded_neighbours_Å": {"Si5": "P85 2.28, Si2 2.34, Si3 2.34, Si17 2.37", "H83": "H86 0.74", "P85": "H88 1.42, H87 1.42, Si5 2.28", "H86": "H83 0.74"}, "loewdin_charges_e": {"Si5": 0.13, "H83": 0.02, "P85": 0.0, "H86": 0.05, "mean of all atoms": 0.04}, "gap_eV": {"r²SCAN+rVV10": 2.05, "HSE06-D3(BJ)": 2.49}, "dipole_e_Å": -0.07}, {"state": "the surface after the step", "is": "a minimum", "lengths_Å": {"P85–Si5": 2.28}, "stiff_vibrations_per_cm": [2145, 2150, 2383, 2405], "bonded_neighbours_Å": {"Si5": "P85 2.28, Si2 2.34, Si3 2.34, Si17 2.37", "P85": "H88 1.42, H87 1.42, Si5 2.28"}, "loewdin_charges_e": {"Si5": 0.13, "P85": 0.0, "mean of all atoms": 0.04}, "gap_eV": {"r²SCAN+rVV10": 2.05, "HSE06-D3(BJ)": 2.49}, "band_edges_from_the_vacuum_eV": {"r²SCAN+rVV10": {"highest_filled": -5.4, "lowest_empty": -3.34}, "HSE06-D3(BJ)": {"highest_filled": -5.63, "lowest_empty": -3.14}}, "dipole_e_Å": -0.07}, {"state": "the leaving gas", "is": "a molecule of H₂", "lengths_Å": {"H86–H83": 0.74}, "stiff_vibrations_per_cm": [4428], "bonded_neighbours_Å": {"H83": "H86 0.74", "H86": "H83 0.74"}, "loewdin_charges_e": {"H83": 0.04, "H86": 0.04, "mean of all atoms": 0.04}, "homo_lumo_gap_eV": {"r²SCAN+rVV10": 10.91, "HSE06-D3(BJ)": 11.48}}]}, "structures": {"about": "Positions in Å of the reacting groups and the atoms that hold them, with the vacuum along +z. The slab is periodic in its plane, so two bonded atoms may be printed a cell apart. The minima and saddles are r²SCAN+rVV10's.", "the path's start": "Si2 3.84 1.37 14.88; Si3 7.69 1.37 14.89; Si5 5.77 2.71 14.87; Si17 5.76 4.07 12.96; H83 5.76 3.62 16.06; P85 5.31 2.25 18.63; H86 5.82 3.56 18.81; H87 4.87 2.14 19.98; H88 4.05 2.72 18.18", "the saddle": "Si2 3.86 1.36 14.85; Si3 7.70 1.33 14.88; Si5 5.80 2.69 14.97; Si17 5.76 4.05 13.01; H83 6.64 4.04 15.76; P85 5.62 3.09 17.42; H86 6.79 4.02 16.82; H87 4.90 2.68 18.62; H88 4.78 4.21 17.20", "the path's end": "Si2 3.84 1.33 14.86; Si3 7.69 1.34 14.87; Si5 5.76 2.67 14.92; Si17 5.76 4.08 13.02; H83 9.22 6.14 18.12; P85 5.70 3.53 17.03; H86 9.24 6.03 18.86; H87 4.33 3.90 16.98; H88 6.16 4.84 16.72"}, "run_times": ["relaxations with the learned potential PET-MAD and D3(BJ) (84 atoms): 15 s on 8 vCPUs (Intel Xeon).", "search for the step's paths with the learned potential PET-MAD and D3(BJ) (88 atoms): 1,052 s on 16 vCPUs (Intel Xeon).", "r²SCAN+rVV10 relaxation in our DFT code, with the learned potential PET-MAD choosing the steps, 4 runs (84 to 88 atoms): 30 to 107 s each on 16 vCPUs (AMD EPYC).", "r²SCAN+rVV10 single point in our DFT code, with a search for lower electronic states, 7 runs (84 to 88 atoms): 48 to 88 s each on 16 vCPUs (AMD EPYC, Intel Xeon).", "r²SCAN+rVV10 relaxation of a molecule in our DFT code, with the learned potential PET-MAD choosing the steps, 3 runs (2 to 4 atoms): 12 to 24 s each on 8 vCPUs (AMD EPYC).", "r²SCAN+rVV10 single point of a molecule in our DFT code, with a search for lower electronic states, 2 runs (2 to 4 atoms): 16 to 37 s each on 8 vCPUs (AMD EPYC).", "r²SCAN+rVV10 search for saddles and their ends in our DFT code, with the learned potential PET-MAD choosing the steps (88 atoms): 650 s on 16 vCPUs (AMD EPYC).", "rev-vdW-DF2 single point of a molecule in our DFT code, with a search for lower electronic states, 2 runs (2 to 4 atoms): 9 to 19 s each on 8 vCPUs (AMD EPYC).", "RPBE single point of a molecule in our DFT code, with a search for lower electronic states, 2 runs (2 to 4 atoms): 6 to 9 s each on 8 vCPUs (AMD EPYC).", "HSE06-D3(BJ) single point of a molecule in our DFT code, with a search for lower electronic states, 2 runs (2 to 4 atoms): 10 to 16 s each on 8 vCPUs (AMD EPYC).", "ωB97M-V single point of a molecule in our DFT code, with a search for lower electronic states, 2 runs (2 to 4 atoms): 29 to 47 s each on 8 vCPUs (AMD EPYC).", "rev-vdW-DF2 single point in our DFT code, with a search for lower electronic states (84 atoms): 33 s on 16 vCPUs (AMD EPYC).", "RPBE single point in our DFT code, with a search for lower electronic states (84 atoms): 25 s on 16 vCPUs (AMD EPYC).", "HSE06-D3(BJ) single point in our DFT code, with a search for lower electronic states (84 atoms): 15 s on one H200.", "ωB97M-V single point in our DFT code, with a search for lower electronic states (84 atoms): 38 s on one H200.", "rev-vdW-DF2 single points on 4 structures in our DFT code, with a search for lower electronic states (88 atoms): 212 s on 16 vCPUs (AMD EPYC).", "RPBE single points on 4 structures in our DFT code, with a search for lower electronic states (88 atoms): 158 s on 16 vCPUs (AMD EPYC).", "HSE06-D3(BJ) single points on 4 structures in our DFT code, with a search for lower electronic states (88 atoms): 57 s on one H200.", "ωB97M-V single points on 4 structures in our DFT code, with a search for lower electronic states (88 atoms): 151 s on one H200.", "r²SCAN+rVV10 force constants by finite differences in our DFT code, 5 runs (84 to 88 atoms): 230 to 517 s each on 16 vCPUs (AMD EPYC).", "r²SCAN+rVV10 force constants by finite differences in our DFT code, 2 runs (2 to 4 atoms): 30 to 36 s each on 8 vCPUs (AMD EPYC).", "single points of a molecule or a capped cluster in HSE06-D3(BJ), ωB97M-V, r²SCAN+rVV10, in a triple-zeta basis, in our DFT code, 7 runs (2 to 18 atoms): 3 to 17 s each on 8 vCPUs (AMD EPYC).", "CCSD(T) of a molecule or a capped cluster in a triple-zeta basis, with MP2 in a quadruple-zeta one, in our DFT code, 7 runs (2 to 18 atoms): 3 to 141 s each on 8 vCPUs (AMD EPYC)."]}